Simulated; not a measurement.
{"formula": "Sr2Zn3Al4Si", "space_group": "P-4m2", "property": "Bader charges", "method": {"name": "r²SCAN, with Bader's analysis of the density", "program": "our DFT code", "known_error": "In our tests on over 100 crystals, our DFT code's and VASP's mean charges of an element differed by 0.01 e in the median, and by about 0.3 e at most, in perchlorates, where our DFT code's match a calculation with all the electrons."}, "notes": ["Sites are numbered by element in the order of the structure's list, and are given only where an element's atoms differ by 0.05 e or more.", "A Bader charge is not an oxidation state: in a salt it's usually smaller, and in an alloy it also counts how the atoms share the space.", "Our own script averages the atoms' charges, and gives any maximum of the density on a bond between two like atoms of a non-metal or metalloid to those atoms.", "Electrons between the atoms, as in an electride, count as an atom's unless the density has a maximum there."], "values": {"mean_charges_e": {"Sr": 1.33, "Zn": -1.25, "Al": 0.71, "Si": -1.78}, "charges_of_unlike_sites_e": {"Zn1": -0.85, "Zn2": -1.45, "Al1": 0.56, "Al2": 0.55, "Al3": 0.88}, "mean_basin_volumes_Å3": {"Sr": 19.0, "Zn": 24.8, "Al": 15.7, "Si": 29.1}}, "structure": {"cell": {"a": 4.309, "c": 11.008}, "sites": [["Sr", "2g", 0, 0.5, 0.2453], ["Zn", "1a", 0, 0, 0], ["Zn", "2g", 0, 0.5, 0.6369], ["Al", "1c", 0.5, 0.5, 0.5], ["Al", "1d", 0, 0, 0.5], ["Al", "2g", 0, 0.5, 0.87], ["Si", "1b", 0.5, 0.5, 0]], "relaxed_in": "r²SCAN", "starting_structure": "a calculated one from the Alexandria database"}, "ground_state": {"method": "r²SCAN", "program": "our DFT code", "energy_above_hull_meV_per_atom": 45, "magnetic_order": "none"}, "run_times": {"this_property": ["Our DFT code, r²SCAN single point with Bader charges (10 atoms, 432 k-points): 47 s on 4 vCPUs (AMD EPYC)."]}}